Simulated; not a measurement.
{"formula": "Cs3MnCl7", "space_group": "P4/mbm", "property": "band gap", "method": {"name": "HSE06, without phonons or spin–orbit coupling", "program": "dft", "known_error": "In our tests on 44 magnetic insulators of 3d metals, HSE06 missed the measured gap, mostly an edge of absorption, by 0.7 eV on average, and was usually too wide."}, "notes": ["The least direct gap is taken within one spin.", "The remaining notes are on the crystal's structure and ground state.", "r²SCAN+U+rVV10 can choose the wrong magnetic order, or give one to a crystal that really has none."], "caution": "The crystal's structure or ground state is in some doubt; see the notes after the results.", "values": {"band_gap_eV": 1.85, "gap_type": "indirect", "valence_top_at": "Γ", "conduction_bottom_at": "A", "least_direct_gap_eV": 1.89, "least_direct_gap_at": "A", "sizes_of_the_largest_moments_within_atomic_spheres_μB": {"Mn": 3.16}}, "structure": {"cell": {"a": 9.756, "c": 7.131}, "sites": [["Cs", "2a", 0, 0, 0], ["Cs", "4h", 0.1792, 0.6792, 0.5], ["Mn", "2d", 0, 0.5, 0], ["Cl", "2b", 0, 0, 0.5], ["Cl", "4g", 0.1655, 0.6655, 0], ["Cl", "8k", 0.3829, 0.8829, 0.2272]], "relaxed_in": "r²SCAN+U+rVV10 (U = 1.7 eV on Mn)", "starting_structure": "a calculated one from the Alexandria database"}, "ground_state": {"method": "r²SCAN+U+rVV10", "program": "dft", "energy_above_hull_meV_per_atom": 30, "band_gap_eV": 0.96, "magnetic_order": "ferromagnetic", "kind_of_order_is_decided_in_this_method": false}, "notes_on_the_results": {"notes": ["Both edges belong to the majority spin.", "The remaining notes are on the crystal's structure and ground state.", "The magnetic order is undecided, since the lowest states are too close to rank with confidence.", "The gap depends on the order: in r²SCAN+U+rVV10 and on the same k-points, another state, with opposed spins and no net moment, has a gap that is 0.08 eV wider."]}, "run_times": {"this_property": ["HSE06 single point with band energies (22 atoms, 3×3×3 k-mesh, bands at 6 k-points, spin-polarised): 2.0 min on 32 vCPUs (Intel Xeon)."]}}